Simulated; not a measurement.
{"formula": "Mg2Pd3Al2", "space_group": "R-3m", "property": "relaxed structure and formation energy", "method": {"name": "r²SCAN", "program": "dft", "known_error": "On alloys and other crystals with few anions or none in our tests, it missed measured formation enthalpies by 0.05 eV per atom and volumes by 1.5% on average. Its competing phases and elements may have used any of our builds. Put on one zero, their energies agreed within 0.13 meV per atom in nine of ten, but about one magnetic run in fifty ended in another state."}, "notes": ["A learned potential took the relaxation's first steps, and DFT finished it. No distortion of lower symmetry was looked for, except any that an order of spins or orbitals brings, so the crystal may be unstable against one.", "The hull is built from a list of measured and predicted phases of these elements, in the same method. Most of those were relaxed by a learned potential and then loosely by DFT, which in a few left the potential's cell as it was.", "In our tests the cohesive energies of 22 transition metals missed by 0.4 eV per atom on average, and a compound carries its elements' errors in proportion.", "The states at the Fermi level are averaged over about 0.1 eV.", "A label such as Pd1 counts that element's sites, in the structure's order.", "The formation energy is relative to hcp Mg, fcc Pd (ferromagnetic in r²SCAN, unlike the real metal; the moments lower that metal by about 10 meV per Pd atom) and fcc Al.", "Our list of phases has no other structure of this formula, so none was compared."], "structure": {"cell": {"a": 4.386, "c": 20.567}, "sites": [["Mg", "6c", 0, 0, 0.3818], ["Pd", "3a", 0, 0, 0], ["Pd", "6c", 0, 0, 0.2479], ["Al", "6c", 0, 0, 0.1277]], "relaxed_in": "r²SCAN", "before_relaxation": {"source": "a calculated one from the Alexandria database", "space_group": "R-3m", "cell": {"a": 4.423, "c": 20.724}, "sites": [["Mg", "6c", 0, 0, 0.3818], ["Pd", "3a", 0, 0, 0], ["Pd", "6c", 0, 0, 0.2473], ["Al", "6c", 0, 0, 0.1272]]}}, "values": {"formation_energy_eV_per_atom": -0.725, "energy_above_hull_meV_per_atom": 56, "cohesive_energy_eV_per_atom": 4.0, "band_gap_eV": 0.0, "states_at_fermi_level_per_eV_per_atom": 0.27, "unenhanced_sommerfeld_coefficient_mJ_per_K2_per_mol_of_atoms": 0.64, "density_g_per_cm3": 6.13, "volume_Å3_per_atom": 16.32, "magnetic_order": "none", "dimensions_of_bonding": 3, "is_polar": false, "nearest_neighbours_Å": {"Pd–Al": 2.47, "Mg–Pd": 2.64}, "neighbours": {"Mg": "7 Pd (3 at 2.64, 3 at 2.72 and 1 at 2.75 Å) and 3 Al at 3.01 Å", "Pd1": "2 Al at 2.63 Å, 6 Mg at 2.72 Å and 6 Pd at 3.08 Å", "Pd2": "4 Al (1 at 2.47 and 3 at 2.68 Å), 4 Mg (3 at 2.64 and 1 at 2.75 Å) and 3 Pd at 3.08 Å", "Al": "5 Pd (1 at 2.47, 1 at 2.63 and 3 at 2.68 Å), 3 Al at 3.00 Å and 3 Mg at 3.01 Å"}, "shortest_distances_of_other_pairs_Å": {"Mg–Mg": 3.22}, "lowest_mixture_of_other_formulas": [{"formula": "Mg3Pd2Al", "space_group": "Fd-3m", "share_of_atoms": 0.429, "formation_energy_eV_per_atom": -0.647, "structure_is_by_analogy": true}, {"formula": "PdAl", "space_group": "P2_13", "share_of_atoms": 0.286, "formation_energy_eV_per_atom": -0.926, "structure_is_from": "the Materials Project"}, {"formula": "MgPd2Al", "space_group": "P4/mmm", "share_of_atoms": 0.286, "formation_energy_eV_per_atom": -0.838, "structure_is_from": "Alexandria"}], "energy_above_that_mixture_meV_per_atom": 56}, "notes_on_the_results": {"notes": ["No lower state came from starting with parallel spins."]}, "run_times": {"relaxation_and_ground_state": ["The learned potential PET-MAD, first guess at the structure, which DFT may not use (7 atoms): 10 s on 4 vCPUs (Intel Xeon).", "r²SCAN single point, 5 runs (7 atoms): from 6 s (108 k-points, spin-polarised) to 12 s (256 k-points, spin-polarised, light settings) on 4 vCPUs, summing to 47 s.", "r²SCAN relaxation (7 atoms, 392 k-points, 4 steps): 12 s on 4 vCPUs (AMD EPYC).", "r²SCAN relaxation (7 atoms, 864 k-points, 4 steps): 9 s on 16 vCPUs (AMD EPYC).", "r²SCAN single point with band energies (7 atoms, 392 k-points, bands at 213 k-points): 16 s on 4 vCPUs (Intel Xeon).", "Together these used 8.1 vCPU-minutes."]}}